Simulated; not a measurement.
{"material": "amorphous SiO₂/largely crystalline HfO₂ with an oxide layer of 50% Ca and 50% Ce, at 10.9×10¹⁴ cations/cm²", "family": "thinner and thicker dipole layers between amorphous silica and largely crystalline hafnia", "design": {"dopant": "Ca", "codopant": "Ce", "share": 50, "cations": 12}, "added_cations_1e14_per_cm2": {"Ca": 5.44, "Ce": 5.44}, "method": "Learned potentials made this structure. NEP89 quenched the two films, and PET-MAD relaxed them, and then, with every mass set to 25 u, melted the middle of the stack at 5000 K, held it at 3200 K for 4.5 ps, cooled it to 1400 K in 9 ps and then to 100 K, and relaxed it. r²SCAN at 500 eV (PAW, Γ point, dipole correction) then relaxed it for up to 12 steps, towards 0.12 eV/Å. Atoms tagged 0 stayed where the potentials put them, and those tagged 2 moved as one body. The undoped stacks' and crystalline oxides' values were calculated beforehand in the DFT code, with the same PAW files. A threshold shift is the vacuum step of a blank, which is the same stack with a layer of HfO₂, less this stack's. The blank's layer has as many cations as this one. What HSE06 adds to the blank is taken from a blank with eight. No cell was tested for whether bonds still join the silica to the hafnia.", "check_against_measurements": "At this dose the method failed its check. With La, Al and Y, mean shifts from the blank were 0.37 V off, where predicting no shift gives 0.29, though the three came out in the measured order. From the stack with no layer, which wasn't the check's zero, they were 0.20 V off. The measured values were interpolated or scaled from other doses, and the other elements and quantities are unchecked at this one. No measured shift was compared for Ca. No measured shift was compared for Ce.", "limits": "There is no silicon channel, gate metal or fixed charge, and the layer was put at the interface by hand. The potentials have no explicit long-range electrostatics. PET-MAD's energies favour large dipoles more than r²SCAN's do, so it probably exaggerates differences between layers. The slab's free faces can set its gap. The melt's height is fixed by an assumed volume for each oxide, which the added thickness mostly repeats.", "note": "This is one small glass. Its step scatters from glass to glass by 0.6 to 1.2 V, depending on the layer, so only the mean of many is a prediction. A state's shares are as the DFT code divides it among the atoms, and another division would give other shares.", "zero_of_the_shifts": "The blank only adds HfO₂ to HfO₂, which should shift nothing, yet its vacuum step lies 0.41 ± 0.05 V from that of the stack with no layer, for an unknown cause. So the zero of these shifts is unsure by about that much, and those from the blank were mostly more negative than the measured ones.", "threshold_shift_of_all_cells_V": {"mean": -0.842, "standard_error": 0.06, "cells": 122, "mean_from_the_stack_with_no_layer": -0.416}, "r2SCAN": {"vacuum_step_hafnia_less_silica_eV": -0.441, "slab_gap_eV": 1.781, "highest_filled_state_shares": {"O": 0.73, "Si": 0.0, "Hf": 0.01, "Ca": 0.02, "Ce": 0.24}, "lowest_empty_state_shares": {"O": 0.04, "Si": 0.0, "Hf": 0.0, "Ca": 0.0, "Ce": 0.96}, "threshold_shift_V": -0.996, "largest_force_left_eV_per_angstrom": 0.096, "dopants": {"Ca": {"effective_coordination_number": 4.51, "oxygen_bond_angstrom": 2.32, "share_of_its_oxygens_on_Si": 0.33, "share_of_its_oxygens_on_Hf": 0.38}, "Ce": {"effective_coordination_number": 4.69, "oxygen_bond_angstrom": 2.198, "share_of_its_oxygens_on_Si": 0.29, "share_of_its_oxygens_on_Hf": 0.38}}, "Si_O_Si_bridges": 44, "oxygens_on_one_Si": 8, "O_O_bonds": 0}, "structure_from_the_learned_potentials": {"cell_angstrom": [10.5, 10.5, 30.0], "elements": "O O O O Si O Si O O O O O Si O O Si Si Si O Si Si O O O Si O Si O O Si O O O Si O O O O O Si Si O O Si O O O O O Si Si O O O O O O Si Si O Si O O O Si Si O O Si O O Si O Hf Hf O O O O O O O O O O O O Hf O O Hf Hf O O O Hf Hf O O Hf O Hf Hf O Hf Hf Hf Hf O O Hf O Hf O O O O O O O O O O Hf O O O O Hf Hf Hf Hf O O O O Hf O Hf O O Hf O O O Ca Ce Ce Ca O Ce O O O Ca Ce O O O Ca Ce Ca Ca O O O O O O O O O O Ce", "tags": "010011110010000101000110111100010010000011101100100010111111000110101101212112222211122112221222111211121121112222121111211121222112122222212111111111111111111111111111111111", "positions_angstrom": [[7.958, 3.794, 7.522], [6.15, 8.555, 9.948], [5.118, 6.359, 5.222], [9.864, 5.05, 5.971], [2.899, 9.68, 9.462], [0.877, 2.875, 9.706], [3.261, 4.371, 10.71], [6.4, 10.237, 11.945], [9.252, 0.925, 7.673], [0.346, 1.408, 5.54], [6.47, 2.385, 11.706], [6.62, 9.999, 7.536], [1.799, 3.466, 8.484], [5.679, 4.941, 7.311], [5.818, 0.955, 5.363], [5.347, 4.514, 16.073], [1.825, 1.175, 6.218], [6.188, 8.64, 11.596], [1.164, 7.209, 6.429], [4.845, 2.131, 5.914], [5.746, 4.946, 5.678], [6.4, 3.734, 9.571], [7.175, 5.028, 11.776], [1.703, 10.051, 6.223], [1.677, 1.931, 10.771], [4.72, 4.513, 11.395], [8.154, 6.336, 11.684], [9.456, 6.036, 12.541], [5.318, 7.782, 7.552], [0.31, 5.913, 7.003], [3.46, 8.271, 5.877], [4.942, 8.075, 12.416], [8.858, 8.914, 8.702], [5.643, 9.071, 8.485], [2.807, 8.575, 10.644], [2.117, 8.838, 8.302], [7.311, 4.863, 5.213], [4.976, 3.59, 5.162], [1.847, 2.175, 7.506], [2.095, 8.552, 6.704], [9.53, 7.502, 9.297], [5.352, 3.04, 15.354], [7.617, 0.704, 9.798], [9.296, 1.217, 6.044], [2.976, 4.848, 13.996], [3.235, 3.85, 9.164], [4.357, 10.012, 8.803], [9.771, 6.56, 8.028], [8.439, 6.659, 10.125], [6.4, 3.652, 7.995], [5.002, 7.804, 5.952], [8.697, 2.614, 5.468], [0.416, 7.55, 10.191], [8.28, 0.032, 5.494], [10.085, 0.155, 10.143], [8.663, 1.053, 12.19], [2.516, 5.819, 10.747], [8.909, 0.042, 8.999], [7.255, 0.99, 11.374], [7.217, 2.353, 19.091], [6.719, 10.214, 5.899], [3.318, 1.574, 5.64], [5.481, 2.404, 7.424], [0.76, 1.455, 12.035], [10.056, 0.306, 11.776], [8.514, 4.124, 6.025], [2.402, 0.643, 10.073], [6.064, 8.851, 5.274], [6.226, 3.902, 11.147], [7.45, 7.746, 12.185], [1.253, 4.799, 7.735], [1.808, 7.328, 11.024], [6.2, 2.414, 23.015], [8.538, 9.425, 20.707], [7.665, 2.412, 24.407], [9.974, 2.428, 19.195], [7.495, 0.694, 20.953], [0.947, 5.915, 23.018], [0.948, 9.419, 23.014], [0.95, 2.418, 23.024], [8.923, 9.428, 22.817], [3.711, 7.668, 24.773], [7.542, 4.389, 20.457], [10.012, 0.66, 21.108], [2.137, 5.855, 19.096], [6.518, 4.16, 24.837], [3.674, 9.429, 22.818], [0.764, 0.63, 19.454], [4.803, 0.708, 21.128], [3.71, 4.166, 24.784], [5.087, 7.663, 23.308], [7.67, 5.912, 24.406], [9.966, 5.925, 19.249], [1.273, 7.667, 24.826], [8.926, 2.416, 22.825], [5.081, 0.665, 23.307], [5.939, 4.036, 19.244], [0.372, 9.119, 15.27], [9.962, 9.242, 19.289], [10.332, 0.668, 23.309], [4.634, 9.527, 19.144], [6.054, 7.816, 19.026], [3.419, 9.402, 20.746], [6.523, 7.663, 24.833], [3.581, 5.922, 20.683], [6.005, 0.7, 19.384], [7.67, 9.416, 24.403], [3.36, 2.402, 20.696], [2.263, 0.666, 20.925], [2.31, 4.153, 20.915], [2.42, 5.915, 24.403], [6.197, 9.414, 23.018], [2.418, 2.416, 24.412], [8.957, 4.167, 24.781], [4.836, 4.118, 21.129], [1.266, 0.665, 24.836], [3.221, 0.007, 15.856], [5.659, 0.885, 17.293], [7.845, 9.942, 15.924], [5.092, 5.935, 19.274], [8.957, 0.664, 24.782], [7.539, 7.167, 17.853], [4.623, 2.469, 19.101], [8.716, 6.002, 20.794], [6.514, 0.665, 24.832], [0.318, 0.326, 17.461], [3.708, 0.668, 24.78], [1.269, 4.169, 24.838], [10.335, 7.668, 23.305], [8.602, 2.422, 20.652], [0.864, 7.577, 19.526], [10.334, 4.164, 23.312], [4.816, 7.726, 21.126], [8.924, 5.918, 22.821], [8.962, 7.669, 24.774], [3.677, 5.913, 22.821], [2.419, 9.42, 24.402], [3.675, 2.42, 22.826], [5.082, 4.161, 23.312], [7.243, 9.596, 19.053], [6.198, 5.911, 23.022], [0.81, 4.133, 19.508], [7.51, 7.591, 20.657], [1.963, 2.361, 19.013], [3.881, 4.518, 16.828], [1.537, 0.272, 14.352], [10.365, 7.491, 13.99], [3.901, 6.489, 13.586], [1.06, 3.822, 13.635], [6.491, 4.462, 17.275], [6.947, 1.501, 15.834], [0.497, 5.599, 14.996], [5.599, 5.782, 15.07], [1.75, 7.298, 12.626], [10.468, 2.362, 16.741], [9.512, 9.092, 16.966], [10.45, 9.574, 12.656], [2.325, 7.605, 20.939], [0.948, 7.616, 17.467], [8.803, 5.461, 17.032], [1.975, 5.688, 16.543], [6.691, 7.766, 15.775], [3.524, 2.168, 16.702], [1.511, 2.322, 15.141], [2.942, 7.351, 15.361], [0.507, 4.383, 17.468], [8.9, 7.294, 15.537], [2.581, 3.097, 11.539], [10.027, 4.142, 21.181], [10.067, 7.642, 21.225], [2.016, 9.386, 19.167], [5.004, 7.948, 17.219], [8.5, 2.706, 15.82], [3.172, 8.947, 17.08]]}, "structure_after_r2SCAN": {"cell_angstrom": [10.5, 10.5, 30.0], "elements": "O O O O Si O Si O O O O O Si O O Si Si Si O Si Si O O O Si O Si O O Si O O O Si O O O O O Si Si O O Si O O O O O Si Si O O O O O O Si Si O Si O O O Si Si O O Si O O Si O Hf Hf O O O O O O O O O O O O Hf O O Hf Hf O O O Hf Hf O O Hf O Hf Hf O Hf Hf Hf Hf O O Hf O Hf O O O O O O O O O O Hf O O O O Hf Hf Hf Hf O O O O Hf O Hf O O Hf O O O Ca Ce Ce Ca O Ce O O O Ca Ce O O O Ca Ce Ca Ca O O O O O O O O O O Ce", "tags": "010011110010000101000110111100010010000011101100100010111111000110101101212112222211122112221222111211121121112222121111211121222112122222212111111111111111111111111111111111", "positions_angstrom": [[7.958, 3.794, 7.522], [6.136, 8.54, 9.947], [5.118, 6.359, 5.222], [9.864, 5.05, 5.971], [2.896, 9.682, 9.469], [0.87, 2.877, 9.694], [3.237, 4.419, 10.735], [6.473, 10.202, 11.935], [9.252, 0.925, 7.673], [0.346, 1.408, 5.54], [6.346, 2.355, 11.647], [6.62, 9.999, 7.536], [1.799, 3.466, 8.484], [5.679, 4.941, 7.311], [5.818, 0.955, 5.363], [5.082, 4.874, 16.123], [1.825, 1.175, 6.218], [6.181, 8.617, 11.605], [1.164, 7.209, 6.429], [4.845, 2.131, 5.914], [5.746, 4.946, 5.678], [6.434, 3.73, 9.56], [7.218, 4.954, 11.774], [1.703, 10.051, 6.223], [1.697, 1.952, 10.76], [4.728, 4.566, 11.323], [8.165, 6.287, 11.703], [9.462, 6.026, 12.595], [5.318, 7.782, 7.552], [0.31, 5.913, 7.003], [3.46, 8.271, 5.877], [4.914, 8.136, 12.447], [8.858, 8.914, 8.702], [5.643, 9.071, 8.485], [2.797, 8.574, 10.642], [2.117, 8.838, 8.302], [7.311, 4.863, 5.213], [4.976, 3.59, 5.162], [1.847, 2.175, 7.506], [2.095, 8.552, 6.704], [9.51, 7.497, 9.299], [5.272, 3.424, 15.384], [7.569, 0.694, 9.757], [9.296, 1.217, 6.044], [2.86, 5.03, 13.642], [3.212, 3.9, 9.17], [4.357, 10.012, 8.803], [9.771, 6.56, 8.028], [8.456, 6.623, 10.141], [6.4, 3.652, 7.995], [5.002, 7.804, 5.952], [8.697, 2.614, 5.468], [0.388, 7.594, 10.177], [8.28, 0.032, 5.494], [10.065, 0.184, 10.093], [8.641, 1.22, 12.075], [2.442, 5.848, 10.761], [8.872, 0.04, 8.984], [7.209, 1.01, 11.336], [6.816, 2.64, 19.077], [6.719, 10.214, 5.899], [3.318, 1.574, 5.64], [5.481, 2.404, 7.424], [0.738, 1.474, 11.984], [9.993, 0.4, 11.702], [8.514, 4.124, 6.025], [2.404, 0.649, 10.06], [6.064, 8.851, 5.274], [6.198, 3.898, 11.127], [7.426, 7.688, 12.174], [1.253, 4.799, 7.735], [1.758, 7.357, 11.03], [5.723, 2.746, 23.116], [8.097, 9.755, 20.774], [7.187, 2.744, 24.508], [9.55, 2.732, 19.25], [7.035, 1.04, 21.02], [0.47, 6.247, 23.119], [0.47, 9.751, 23.115], [0.472, 2.75, 23.125], [8.445, 9.76, 22.918], [3.234, 8.001, 24.874], [7.123, 4.669, 20.562], [9.551, 0.988, 21.194], [1.744, 6.233, 19.207], [6.04, 4.492, 24.938], [3.197, 9.761, 22.919], [0.379, 0.963, 19.568], [4.339, 1.01, 21.234], [3.232, 4.498, 24.885], [4.61, 7.995, 23.409], [7.192, 6.244, 24.507], [9.554, 6.254, 19.332], [0.795, 7.999, 24.927], [8.448, 2.748, 22.926], [4.604, 0.997, 23.408], [5.5, 4.391, 19.409], [0.235, 9.419, 15.289], [9.535, 9.621, 19.34], [9.854, 1.0, 23.41], [4.202, 9.828, 19.225], [5.673, 8.143, 19.006], [2.994, 9.712, 20.848], [6.045, 7.995, 24.934], [3.156, 6.288, 20.802], [5.51, 1.007, 19.492], [7.192, 9.748, 24.504], [2.908, 2.743, 20.819], [1.819, 0.98, 21.039], [1.872, 4.521, 21.035], [1.942, 6.247, 24.504], [5.719, 9.746, 23.119], [1.941, 2.748, 24.513], [8.48, 4.499, 24.882], [4.395, 4.503, 21.243], [0.788, 0.997, 24.937], [2.935, 0.299, 15.652], [5.154, 1.253, 17.388], [7.833, 10.733, 16.217], [4.659, 6.279, 19.331], [8.479, 0.996, 24.883], [7.124, 7.519, 17.805], [4.235, 2.819, 19.294], [8.295, 6.31, 20.883], [6.037, 0.997, 24.933], [0.233, 0.668, 17.518], [3.23, 1.0, 24.881], [0.791, 4.501, 24.939], [9.857, 8.0, 23.406], [8.189, 2.722, 20.724], [0.43, 7.937, 19.653], [9.856, 4.496, 23.413], [4.353, 8.046, 21.243], [8.447, 6.25, 22.922], [8.484, 8.001, 24.875], [3.199, 6.245, 22.922], [1.941, 9.752, 24.503], [3.197, 2.752, 22.927], [4.604, 4.493, 23.413], [6.788, 9.923, 19.154], [5.721, 6.243, 23.122], [0.392, 4.459, 19.633], [7.081, 7.871, 20.642], [1.53, 2.719, 19.21], [3.534, 4.826, 16.676], [1.225, 0.596, 14.252], [10.169, 7.762, 14.028], [3.646, 6.778, 13.734], [0.743, 4.322, 13.622], [6.086, 4.748, 17.431], [6.837, 2.276, 16.63], [0.277, 5.936, 15.13], [5.391, 6.176, 15.196], [1.594, 7.42, 12.621], [10.328, 2.713, 16.765], [9.314, 9.5, 16.968], [10.268, 9.672, 12.632], [1.851, 7.935, 21.085], [0.576, 7.958, 17.563], [8.543, 5.786, 16.98], [1.67, 6.098, 16.807], [6.379, 8.214, 15.808], [3.311, 2.495, 16.182], [1.23, 2.672, 15.037], [2.608, 7.659, 15.491], [0.237, 4.712, 17.585], [8.592, 7.768, 15.482], [2.607, 3.097, 11.508], [9.583, 4.457, 21.27], [9.593, 7.992, 21.302], [1.611, 9.686, 19.277], [4.623, 8.4, 17.2], [8.361, 3.543, 16.177], [2.783, 9.43, 17.091]]}, "run_times": ["melt and quench of 2 cells with the learned potential PET-MAD, 64 runs (174 atoms): 2,897 to 6,172 s each on 4 vCPUs (AMD EPYC, Intel Xeon).", "r²SCAN relaxation, 128 runs (174 atoms): 492 to 6,508 s each on 16 vCPUs (AMD EPYC, Intel Xeon).", "HSE06 single point, 3 runs (174 atoms): 1,021 to 1,399 s each on 16 vCPUs (Intel Xeon)."]}